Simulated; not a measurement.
{"formula": "YIrGa6", "space_group": "P4/mmm", "property": "optical response and colour of a metal", "method": {"name": "r²SCAN", "program": "dft", "known_error": "In our tests on 21 metals, its reflectance near 633 nm missed the measured one by 4 percentage points in the median, but by 19 to 28 in copper, TiN and AuAl₂, and in an earlier test by 38 in VN."}, "notes": ["The spectrum is that of independent particles, without local fields or spin–orbit coupling. The free electrons' damping isn't calculated, but taken as 0.1 eV. The transitions between bands are smeared by 0.1 eV, and their lifetimes, which would smooth peaks and dips, are left out.", "A reflectance is a flat surface's at normal incidence, and the colour is that of its mirror reflection in daylight. They and ε are means over polarisations. The film is free-standing and has that mean ε, and the sunlight is AM1.5G. The sphere is far smaller than the wavelength, and a value for a range is a mean over photon energy.", "The lowest plasmon is taken as the first energy at which ε₁ rises through zero with an ε₂ under 2, or under 5 if that zero is sharp. The strongest peak of energy loss can lie far higher. Over 8 eV ε₁ often grazes zero, so the plasmon can be many eV wide, and another zero could have counted. Its energy hasn't been tested against measurement."], "values": {"unscreened_plasma_energy_of_free_electrons_eV": 5.32, "least_unscreened_plasma_energy_over_polarisations_eV": 4.95, "polarisation_of_plasmon_and_onset": "none, as they are those of the mean ε", "lowest_plasmon_eV": 14.68, "interband_onset_eV": null, "reflectance_percent": {"450 nm": 55, "550 nm": 59, "633 nm": 58, "650 nm": 57}, "permittivity_at_633_nm": {"ε1": -1.0, "ε2": 25}, "interband_ε2": {"0.5 eV": 77, "0.75 eV": 51, "1 eV": 34, "1.25 eV": 23, "1.5 eV": 22, "2 eV": 24, "3 eV": 16, "5 eV": 8.6}, "plasmonic_quality_−ε1/ε2_at_633_nm": 0.04, "colour_CIELAB": {"L*": 81, "a*": -1, "b*": 3, "C*": 4}, "sunlight_absorbed_by_an_opaque_piece_percent": 37, "daylight_through_a_10_nm_film_percent": 19, "width_of_hyperbolic_range_eV": 0.0, "absorption_of_a_small_sphere_in_water_um2_per_um3": {"400 to 700 nm": 14, "700 to 1350 nm": 5.4}, "mean_interband_ε2_from_800_to_2500_nm": 38}, "structure": {"cell": {"a": 4.186, "c": 8.303}, "sites": [["Y", "1a", 0, 0, 0], ["Ir", "1b", 0, 0, 0.5], ["Ga", "2h", 0.5, 0.5, 0.1437], ["Ga", "4i", 0, 0.5, 0.3292]], "relaxed_in": "r²SCAN", "starting_structure": "a calculated one from the Alexandria database"}, "ground_state": {"method": "r²SCAN", "program": "dft", "energy_above_hull_meV_per_atom": 60, "magnetic_order": "none"}, "notes_on_the_results": {"notes": ["The free electrons' plasma energy is 5.32 eV (5.5 across c and 4.9 along c). The mean ε₁ first rises through zero at 1.79 eV, but with an ε₂ of 24 that is too damped to count as a plasmon. The lowest zero that is sharp, or has little loss, is the plasmon at 14.68 eV.", "The mean ε₂ of the transitions between bands is already over 1 at 0.3 eV, the lowest energy that is looked at, so no onset is given. A clear window, in which it stays under 1 just above the plasmon, is looked for only where the plasmon lies under 5 eV.", "At 633 nm, by axis, ε is 0.49 + 26i across c and −4.0 + 23i along c. Depending on the polarisation, it reflects 57% across c and 59% along c, a contrast of 2 points.", "The absorption of a small sphere of it in water has no strong, clear peak between 0.5 and 5 eV, but rises to 62 μm² per μm³ by 5 eV. The sphere's plasmon needs ε₁ near −3.5 and a small ε₂.", "From 1.71 eV to 1.99 eV, ε₁ is negative for one polarisation and positive for another. But to count as hyperbolic it has to be larger in size than ε₂ in both, and no such range is 0.05 eV wide. Within that stretch it comes nearest at 1.84 eV, where ε is 1.5 + 24i across c and −2.8 + 24i along c."]}, "run_times": {"this_property": ["r²SCAN single point with independent-particle optics (8 atoms, 432 k-points, 107 bands, k·p interpolation between the k-points): 66 s on 4 vCPUs (Intel Xeon)."]}}